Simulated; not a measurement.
{"subject": "cubic SrTiO₃ with Sn on 6.25% of the Ti sites (1.0×10²¹ cm⁻³)", "series": ["Dopants on 6.25% of the Ti sites of cubic SrTiO₃ (1.0×10²¹ cm⁻³)", "Sn on Ti in cubic SrTiO₃"], "host": {"name": "cubic SrTiO₃", "space_group": "Pm-3m", "conventional_vectors_ang": {"a": [3.907, 0.0, 0.0], "b": [0.0, 3.907, 0.0], "c": [0.0, 0.0, 3.907]}, "about": "Its lattice was relaxed beforehand in our DFT code, with r²SCAN. It's kept cubic, as at room temperature, though its octahedra would turn at 0 K.", "conduction_edge_at": "Γ", "valence_edge_at": "R"}, "cell": {"about": "One neutral dopant in a periodic cell with the undoped lattice, so the dopants form an ordered array, all of them substitutional, with no pairs, clusters or compensating defects. It doesn't show whether so much can be dissolved, or how much of it would be active in a real sample. In particular, one neutral dopant can't form a negative DX centre by taking another's electron.", "formula": "Sr16Ti15O48Sn", "nearest_dopants_apart_ang": 11.1, "vectors_ang": [[0.0, 7.813, 7.813], [7.813, 0.0, 7.813], [7.813, 7.813, 0.0]]}, "structure": {"method": "r²SCAN in VASP 6.6.1 (our patched build), on a k-mesh of 3×3×3, through Γ, with our own optimiser. PBEsol first relaxed 6 starts with no symmetry in a cell of 80 atoms: the dopant on its site, with its neighbours moved out or in, with a bond broken in either of two ways, and shaken. r²SCAN then relaxed the lowest few there, each with the symmetry that it nearly had, and the best once more with no symmetry and a bond stretched. A form with less symmetry is taken only if it's lower by about 0.03 eV. In r²SCAN, a dopant whose valence differs from the replaced atom's began with a moment, and unless one is given lost it, or was lower without it. A hybrid's own relaxation, which wasn't run, might trap a carrier that this leaves free.", "site": "Ti site, beside 6 O", "point_group": "m-3m", "keeps_the_site's_symmetry": true, "dopant's_move_ang": 0.0, "bonds_ang": ["O 2.012", "O 2.012", "O 2.012", "O 2.012", "O 2.012", "O 2.012"], "the_replaced_atom's_bonds_ang": ["O 1.953", "O 1.953", "O 1.953", "O 1.953", "O 1.953", "O 1.953"], "atoms_near_the_dopant_ang": ["Sn 0.000 0.000 0.000", "O -2.012 0.000 0.000", "O 0.000 -2.012 0.000", "O 0.000 0.000 -2.012", "O 0.000 0.000 2.012", "O 0.000 2.012 0.000", "O 2.012 0.000 0.000", "Sr -1.973 -1.973 -1.973", "Sr 1.973 1.973 -1.973", "Sr 1.973 -1.973 1.973", "Sr 1.973 1.973 1.973", "Sr -1.973 -1.973 1.973", "Sr -1.973 1.973 -1.973", "Sr -1.973 1.973 1.973", "Sr 1.973 -1.973 -1.973", "Ti -3.925 0.000 0.000", "Ti 0.000 -3.925 0.000", "Ti 0.000 0.000 -3.925", "Ti 0.000 0.000 3.925", "Ti 0.000 3.925 0.000", "Ti 3.925 0.000 0.000"], "notes": ["Some starts went lower by distorting the host throughout the cell, and those forms weren't taken."]}, "lattice_strain": {"method": "r²SCAN in VASP 6.6.1 (our patched build): the doped cell's stress, less the undoped cell's and corrected for the plane waves' cutoff and the forces left on its atoms, over the host's stiffness. This is the strain that would free the cell, to first order, averaged over the dopant's orientations. It includes the free carriers' own effect. The bands below are at the undoped lattice, and the gap's further change is the undoped host's under this strain, in r²SCAN.", "known_error": "Against measured lattices, for 17 dopants in Si, Ge, diamond, GaAs, GaSb and two oxides, the median error in the strain over the dopants' density was 0.25 Å³, or 9%, with every sign right, which passed our check. In those oxides, Nb's in SrTiO₃ was 1% too large, and Sn's in In₂O₃ 37% too small. It has no layered host.", "mean_linear_strain_percent": 0.253, "linear_strain_over_the_dopants'_density_ang3": 2.41, "gap's_further_change_eV": -0.017}, "bands": {"method": "Each method is a self-consistent run in VASP 6.6.1 (our patched build) on the structure above, with a Gaussian smearing of 0.08 eV and no spin–orbit coupling. Our own script unfolds its orbitals by projecting them on the host's Bloch states. A doped cell's band edge is where most of the weight of the host's edge state has gone, so the dopant's own states may lie in the gap beyond it. Where the dopant splits degenerate states, an edge or valley is the mean of those that fold onto one k-point of the cell. Changes are from the same cell with no dopant, and an edge's own shift is against the mean potential at the cores of the host's atoms beyond the dopant's neighbours. A share on an atom is that of the weight within all the atoms' spheres. Carriers count as free where over half of their orbital (or 35%, if that gives a whole number of them) lies on the host's few states nearest the edge, or nearly all on its nearest dozen, and the edge itself holds some. Two filled orbitals that share one such state evenly count as one. The plane waves reach 430 eV, with the PAW files O_GW, Sn_d, Sr_sv and Ti_sv. The array folds host states near the conduction edge onto each other, and the dopant's self-consistent potential mixes them. The scattering potential is the root-mean-square matrix element between those that first become nearly level, about 0.09 eV from the edge and 0.80 Å⁻¹ apart, times the cell's volume. Where a second band is nearly level at the same wavevector, the mean includes the element with it too, which may be zero by symmetry. In the Born approximation the rate of scattering between them goes as its square. It isn't a mobility, and says nothing of scattering between other states. It's left out where the dopant mixes them strongly with further levels.", "known_error": "For 11 isovalent dopants in tetrahedral hosts and In₂O₃, HSE06's change of gap, with the lattice free, always had the measured sign, and a median error of 0.02 eV, or 18% (15 to 34% in the meta-GGAs). It missed our check on the differences between one host's dopants. In our tests on F in ZnO and Al in Si, a cutoff of 620 eV with finer grids moved the meta-GGAs' change of gap, Fermi level and mass by at most 1%. For Al in 54 atoms of Si, a finer k-mesh moved HSE06's by 3%, 1% and under 1%. The array's shape matters. For 147 dopants in two shapes of cell, scaled to one concentration, r²SCAN's change of gap differed by a median of 0.012 eV (28% of it), and for one in ten by over 0.04 eV, or more than its own size.", "HSE06, a screened hybrid": {"k_mesh": "2×2×2, through Γ", "spin": "It was run without spin.", "outcome": "It gives no free carriers.", "undoped_gap_eV": 3.306, "gap_change_eV": 0.093, "conduction_edge": {"shift_eV": 0.065, "weight_kept_percent": 76, "on_the_dopant_percent": 0.1, "split_between": [{"shift_eV": 0.065, "weight_percent": 76}, {"shift_eV": 0.39, "weight_percent": 17}]}, "valence_edge": {"shift_eV": -0.028, "weight_kept_percent": 100, "on_the_dopant_percent": 0.0}, "gap_between_the_cell's_filled_and_empty_bands_at_the_k_points_run_eV": 3.398, "conduction_band_at_the_level_that_one_electron_for_each_dopant_would_reach": {"slope_over_the_undoped_band's": 1.0, "at_each_pair_of_k_points": [1.0, 1.0, 1.0], "with_only_the_seven_nearest_put_down_to_the_array": 0.99, "with_the_array's_own_slowing": 0.98, "weight_kept_percent": 72, "on_the_dopant_percent": 0.0, "on_the_replaced_atom_when_undoped_percent": 6.0}, "scattering_potential_for_electrons_eV_ang3": 130.0}, "r²SCAN, a meta-GGA": {"k_mesh": "6×6×6, through Γ", "spin": "It was run without spin.", "outcome": "It gives no free carriers.", "undoped_gap_eV": 2.279, "gap_change_eV": 0.078, "conduction_edge": {"shift_eV": 0.056, "weight_kept_percent": 74, "on_the_dopant_percent": 0.0, "split_between": [{"shift_eV": 0.056, "weight_percent": 74}, {"shift_eV": 0.35, "weight_percent": 18}]}, "valence_edge": {"shift_eV": -0.023, "weight_kept_percent": 100, "on_the_dopant_percent": 0.0}, "gap_between_the_cell's_filled_and_empty_bands_at_the_k_points_run_eV": 2.357, "conduction_band_at_the_level_that_one_electron_for_each_dopant_would_reach": {"slope_over_the_undoped_band's": 1.0, "at_each_pair_of_k_points": [1.0, 1.0, 1.0], "with_only_the_seven_nearest_put_down_to_the_array": 1.0, "with_the_array's_own_slowing": 0.98, "weight_kept_percent": 70, "on_the_dopant_percent": 0.0, "on_the_replaced_atom_when_undoped_percent": 6.0}, "scattering_potential_for_electrons_eV_ang3": 120.0}, "TASK, a meta-GGA made for band gaps": {"k_mesh": "6×6×6, through Γ", "spin": "It was run without spin.", "outcome": "It gives no free carriers.", "undoped_gap_eV": 2.707, "gap_change_eV": 0.075, "conduction_edge": {"shift_eV": 0.054, "weight_kept_percent": 72, "on_the_dopant_percent": 0.0, "split_between": [{"shift_eV": 0.054, "weight_percent": 72}, {"shift_eV": 0.334, "weight_percent": 21}]}, "valence_edge": {"shift_eV": -0.021, "weight_kept_percent": 100, "on_the_dopant_percent": 0.0}, "gap_between_the_cell's_filled_and_empty_bands_at_the_k_points_run_eV": 2.78, "conduction_band_at_the_level_that_one_electron_for_each_dopant_would_reach": {"slope_over_the_undoped_band's": 1.0, "at_each_pair_of_k_points": [1.0, 1.01, 1.0], "with_only_the_seven_nearest_put_down_to_the_array": 1.0, "with_the_array's_own_slowing": 0.98, "weight_kept_percent": 68, "on_the_dopant_percent": 0.0, "on_the_replaced_atom_when_undoped_percent": 6.0}, "scattering_potential_for_electrons_eV_ang3": 120.0}, "LAK, a meta-GGA made for gaps and bonding": {"k_mesh": "6×6×6, through Γ", "spin": "It was run without spin.", "outcome": "It gives no free carriers.", "undoped_gap_eV": 2.494, "gap_change_eV": 0.079, "conduction_edge": {"shift_eV": 0.056, "weight_kept_percent": 75, "on_the_dopant_percent": 0.0, "split_between": [{"shift_eV": 0.056, "weight_percent": 75}, {"shift_eV": 0.348, "weight_percent": 18}]}, "valence_edge": {"shift_eV": -0.023, "weight_kept_percent": 100, "on_the_dopant_percent": 0.0}, "gap_between_the_cell's_filled_and_empty_bands_at_the_k_points_run_eV": 2.572, "conduction_band_at_the_level_that_one_electron_for_each_dopant_would_reach": {"slope_over_the_undoped_band's": 1.0, "at_each_pair_of_k_points": [1.0, 1.0, 1.0], "with_only_the_seven_nearest_put_down_to_the_array": 1.0, "with_the_array's_own_slowing": 0.98, "weight_kept_percent": 71, "on_the_dopant_percent": 0.0, "on_the_replaced_atom_when_undoped_percent": 6.0}, "scattering_potential_for_electrons_eV_ang3": 120.0}, "agreement": "The methods agree on the number of free carriers. At the undoped lattice the gap widens in HSE06, r²SCAN, TASK and LAK."}, "run_times": ["PBEsol relaxation of a doped cell in VASP, 6 runs (80 atoms): 536 to 1,705 s each on 8 vCPUs (AMD EPYC).", "r²SCAN relaxation of a doped cell in VASP (80 atoms): 563 s on 16 vCPUs (AMD EPYC).", "r²SCAN relaxation of a doped cell in VASP (80 atoms): 3,530 s on 32 vCPUs (AMD EPYC).", "r²SCAN stress of the doped cell in VASP (80 atoms): 1,645 s on 32 vCPUs (AMD EPYC).", "r²SCAN stress of the undoped cell in VASP (80 atoms): 1,286 s on 32 vCPUs (AMD EPYC).", "r²SCAN bands of the doped cell in VASP (80 atoms): 1,612 s on 32 vCPUs (AMD EPYC).", "r²SCAN bands of the undoped cell in VASP (80 atoms): 695 s on 32 vCPUs (AMD EPYC).", "TASK bands of the doped cell in VASP (80 atoms): 1,860 s on 32 vCPUs (AMD EPYC).", "TASK bands of the undoped cell in VASP (80 atoms): 1,466 s on 32 vCPUs (Intel Xeon).", "LAK bands of the doped cell in VASP (80 atoms): 1,544 s on 32 vCPUs (Intel Xeon).", "LAK bands of the undoped cell in VASP (80 atoms): 1,266 s on 32 vCPUs (AMD EPYC).", "HSE06 bands of the doped cell in VASP (80 atoms): 11,425 s on 32 vCPUs (AMD EPYC).", "HSE06 bands of the undoped cell in VASP (80 atoms): 11,108 s on 32 vCPUs (AMD EPYC)."]}